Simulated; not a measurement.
{"formula": "Na2SO4", "space_group": "Cmcm", "property": "lattice thermal conductivity", "of": {"temperature_K": 600}, "method": {"name": "the phonons' Boltzmann equation with three-phonon, four-phonon and isotope scattering, and wave-like tunnelling between branches, on forces from r²SCAN", "program": "The DFT code, phono3py 4.13 and FourPhonon 1.3, with our own scripts for the force constants", "known_error": "In our tests near 300 K, some in PBEsol, crystals that were too anharmonic for this method or had imaginary modes came out at 0.3 to 4 times the measured value."}, "notes": ["An element's sites are numbered in the order in which the structure lists them.", "Wavevectors q are in the reciprocal axes of the conventional cell.", "The remaining notes are on the crystal's structure and ground state.", "The gap in r²SCAN is typically 20 to 30% too narrow, by our tests."], "caution": "Some of these results are doubtful; see the notes after them.", "values": {"conductivity_W_per_m_K": null}, "structure": {"cell": {"a": 5.599, "b": 8.876, "c": 6.934}, "sites": [["Na", "4a", 0, 0, 0], ["Na", "4c", 0, 0.3112, 0.25], ["S", "4c", 0, 0.65, 0.25], ["O", "8f", 0, 0.2541, 0.5767], ["O", "8g", 0.216, 0.5517, 0.25]], "relaxed_in": "r²SCAN", "starting_structure": "a measured one from the Crystallography Open Database"}, "ground_state": {"method": "r²SCAN", "program": "dft", "energy_above_hull_meV_per_atom": 0, "magnetic_order": "none"}, "notes_on_the_results": {"notes": ["The conductivity isn't settled, since at 600 K the calculated widths of its phonons are on average 33.4% of their frequencies, counting none as over 100%, and we trust this perturbation theory only up to 8%. Without four-phonon scattering, whose calculated rates are unsure once they are so high, the mean width would be 10.0%. The fitted force constants give no imaginary phonon.", "The solution itself came to 0.90 W/(m K), as a mean over directions. That and the figures below may be far off, and count as no values. In our tests, crystals that were too anharmonic mostly came out at 0.4 to 0.9 times their measured conductivities, but CuI at 4 times. The force constants were fitted to the forces in 100 randomly displaced supercells, with Born charges found by perturbation theory with r²SCAN.", "By direction, the solution came to 0.82 W/(m K) along a, 0.85 along b and 1.03 along c.", "The heat capacity is 2.96 MJ/(m³ K). In displacements as large as classical thermal motion's, the cubic forces are 21% of the harmonic ones. The strongest bonds set that figure, which says little of a loosely held atom. Over all the modes, most of which carry little heat, the phonons' widths are on average 33.4% of their frequencies, and would be 10.0% without four-phonon scattering. Four-phonon collisions make 64% of the scattering of those that carry the heat.", "Half of the heat is carried by phonons below 94 cm⁻¹, and nine tenths below 272, in a spectrum that reaches 1223 and whose widest gap runs from 635 to 988. Half is carried by free paths of over 0.27 nm, in modes that hold 5.4% of the heat capacity. Half is carried by phonons that are faster than 2.2 km/s, and half by those that live longer than 0.14 ps. These medians follow whichever modes still carry the heat, so more scattering can raise them.", "By frequency, in steps of 100 cm⁻¹ from zero, the shares of the heat are 53, 26, 11, 0, 2, 0 and 3%, with 4% above 700. By branch, counted from the lowest at each wavevector, the first 6 carry 11, 16, 8, 10, 6 and 6%, and the other 36 together 44%.", "These are the 8 modes with the largest shares of the heat on this mesh of 630 wavevectors, each with its number of equivalent wavevectors, its frequency, speed and lifetime, and their joint share: branch 2 at q = (0, 0, 1/7), ×2, 22 cm⁻¹, 3.2 km/s, 4.3 ps, 3.5%; branch 4 at q = (0, 1/5, 0), ×2, 44 cm⁻¹, 5.8 km/s, 1.1 ps, 3.3%; branch 3 at q = (1/9, 0, 0), ×2, 37 cm⁻¹, 5.5 km/s, 0.63 ps, 1.4%; branch 2 at q = (1/9, 0, 1/7), ×4, 32 cm⁻¹, 3.2 km/s, 0.91 ps, 1.3%; branch 1 at q = (1/9, 0, 0), ×2, 16 cm⁻¹, 2.4 km/s, 3.0 ps, 1.2%; branch 1 at q = (1/9, 0, 1/7), ×4, 26 cm⁻¹, 2.8 km/s, 0.97 ps, 1.0%; branch 5 at q = (0, 1/5, 2/7), ×4, 90 cm⁻¹, 5.2 km/s, 0.29 ps, 0.8%; branch 4 at q = (0, 1/5, 1/7), ×4, 58 cm⁻¹, 5.5 km/s, 0.18 ps, 0.8%. The modes nearest Γ also stand for the longer waves that the mesh misses, so their shares, and those of the lowest frequencies, depend on the mesh. The four-phonon rates are sampled at random, so the lifetime and share of a mode that is scattered mostly that way can be far off.", "It would be 59% higher without four-phonon scattering, the same with one isotope of each element, and the same by relaxation times, which treat every collision as resisting the flow. Tunnelling between modes gives 81% of it, or 0.73 W/(m K), which is left out of the shares of the heat above. In grains of 100 nm, whose walls scatter every phonon, it is 0.90 W/(m K), or 100% as much. That includes 0.73 W/(m K) of tunnelling, which was calculated again with the walls' scattering added to the modes' widths. Of the heat in those grains, tunnelling aside, half is carried below 95 cm⁻¹ and nine tenths below 273, and the lowest three branches carry 34%. With tunnelling, the conductivity within such a grain is 0.82 W/(m K) along a, 0.85 along b and 1.03 along c. Tunnelling isn't calculated again for the mean values without four-phonon scattering and with one isotope of each element, but is held at 0.73 W/(m K).", "By the fitted force constants, the lowest optical mode at Γ is 33 cm⁻¹, with 67% of its kinetic energy on O (38% on O1 and 29% on O2) and 30% on Na (28% on Na2); and the lowest mode of the waves that double the cell, at q = (0, 0, 1/2), is 38 cm⁻¹, with 52% of its kinetic energy on O (36% on O2 and 16% on O1) and 48% on Na (40% on Na2). Under 40 cm⁻¹ the fit can be off by tens of cm⁻¹, and can hide a weak instability. A mode can be low because its atoms are heavy, so these shares needn't show which atom is held most loosely.", "At 600 K its phonons are strongly damped. Heat then also shifts their frequencies, which is left out, and can change the value by a third or more. The widths and the four-phonon share may be too high, and the conductivity too low, since the crystal has stiff bonds, with phonons up to 1223 cm⁻¹, and where such bonds swing, as in a molecular ion, this method can overstate four-phonon scattering.", "A separate calculation of its harmonic spectrum, by frozen waves, found no imaginary mode at its own wavevectors."]}, "run_times": {"this_property": ["Drawing of randomly displaced supercells: 2 s on 4 vCPUs (AMD EPYC).", "r²SCAN single point, 44 runs: from 12 s (42 atoms, 6 k-points) to 23 s (70 atoms, 4 k-points) on 4 vCPUs (AMD EPYC), summing to 13 min.", "r²SCAN single point, 60 runs: from 5 s (56 atoms, 2×2×2 k-mesh) to 15 s (70 atoms, 2×2×2 k-mesh) on 16 vCPUs (AMD EPYC), summing to 8.6 min.", "r²SCAN DFPT permittivity and Born charges with their ground state (14 atoms, 60 k-points, further k-points of its own for the field's response): 14 s on 16 vCPUs (AMD EPYC).", "phono3py and FourPhonon, phonon Boltzmann transport with three-phonon scattering and randomly sampled four-phonon processes, after a fit of force constants to given forces (14 atoms, 630 three-phonon q-points): 4.7 min on 16 vCPUs (AMD EPYC).", "Together these used 4.5 vCPU-hours."]}}